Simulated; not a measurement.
{"formula": "Cs2Sr(CO3)2", "space_group": "R-3m", "property": "refractive index and optical absorption", "method": {"name": "r²SCAN by independent particles, moved to HSE06's gap, without excitons, local fields, phonons or spin–orbit coupling", "program": "dft", "known_error": "In our tests on 54 crystals with direct gaps over 1.2 eV, it missed the refractive index measured below the gap by 3% on average, while Abbe numbers were about a quarter too high, and absorption near the edge was often only half the measured."}, "notes": ["Local fields, which are strong in a molecule or a molecular ion, would lower the index most along its bonds, and can halve the birefringence, though they hardly changed a carbonate's.", "The onsets share the error of HSE06's gap. In our tests on 19 crystals other than halides to which it gave over 6 eV, HSE06 missed the measured gap, mostly an edge of absorption, by 0.65 eV on average, and was usually too narrow.", "The remaining notes are on the crystal's structure and ground state.", "The gap in r²SCAN is typically 20 to 30% too narrow, by our tests."], "structure": {"cell": {"a": 5.779, "c": 19.877}, "sites": [["Cs", "6c", 0, 0, 0.213], ["Sr", "3a", 0, 0, 0], ["C", "6c", 0, 0, 0.4048], ["O", "18h", 0.129, 0.871, 0.5949]], "relaxed_in": "r²SCAN", "starting_structure": "a calculated one, made by putting other elements into a structure from the Materials Project or the Crystallography Open Database and relaxing it with the learned potential PET-OMat"}, "values": {"refractive_index_at_long_wavelengths": 1.63, "electronic_permittivity": 2.64, "refractive_index_at_589_nm": 1.64, "refractive_index_at_589_nm_by_polarisation": {"across c": 1.69, "along c": 1.55}, "birefringence_at_long_wavelengths": 0.131, "birefringence_at_589_nm": 0.139, "abbe_number": 61, "onset_of_direct_absorption_at_1_per_μm_eV": 7.06, "onset_above_band_gap_eV": 0.93, "onset_of_direct_absorption_at_10_per_μm_eV": 7.73, "direct_absorption_at_589_nm_per_μm": 0, "efficiency_of_an_ideal_solar_cell_0.5_μm_thick_by_direct_absorption_percent": 0.0}, "ground_state": {"method": "r²SCAN", "program": "dft", "energy_above_hull_meV_per_atom": 13, "magnetic_order": "none"}, "notes_on_the_results": {"notes": ["Every transition is moved up by 1.11 eV, which makes the least direct gap 6.13 eV, as in HSE06. That is also its band gap.", "The transition across r²SCAN's least direct gap, at Γ, is forbidden or nearly so: its Kane energy 2|p|²/m is under 0.01 eV. The first transition at that point whose mean Kane energy is 1 eV or more lies 1.41 eV higher.", "Direct absorption that is under 1 per μm, but can still matter in a thick piece, begins at the least direct gap of 6.13 eV.", "Some polarisation reaches 1 per μm at 7.01 eV, and at 7.93 eV all of them do, a spread of 0.92 eV. By axis, it is first reached at 7.01 eV across c and 7.93 eV along c.", "Up to 13 eV, the mean ε₂, smoothed by 0.1 eV, has peaks of 4.2 at 8.6 eV and 2.5 at 10.2 eV."]}, "run_times": {"this_property": ["HSE06 single point with band energies (11 atoms, 36 k-points, bands at 3 k-points): 13 s on 16 vCPUs (Intel Xeon).", "r²SCAN single point with independent-particle optics (11 atoms, 108 k-points, 80 bands, k·p interpolation between the k-points): 32 s on 4 vCPUs (Intel Xeon).", "r²SCAN single point with independent-particle optics (11 atoms, 108 k-points, 1 k-point for the optics, 29 empty bands): 12 s on 4 vCPUs (Intel Xeon).", "Together these used 6.4 vCPU-minutes."]}}